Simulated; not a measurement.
{"formula": "Zn4Se3S", "space_group": "R3m", "property": "point defect", "of": {"defect": "F on S's site"}, "method": {"name": "DD-RSH-CAM supercell at one k-point, with the atoms held where r²SCAN left them after a search in PBEsol, and corrected for its size", "program": "VASP 6.6.1, with our DFT code for the band gap and the permittivities, and pydefect 0.10.1 for the correction", "known_error": "Seventeen donors' levels were 0.19 eV from measured ones on average, but the six deeper than 0.1 eV were 0.4 off and the worst 1.7."}, "notes": ["Charges from +1 to −1 were calculated, in a supercell of 56 atoms whose images lie 10.5 Å apart. There, at one mean-value k-point, away from Γ, VASP relaxed twelve defect structures with PBEsol, and then, with r²SCAN, the best at each charge that the defect held. A relaxation stops, often at its first step in the second functional, once it is predicted to gain under 4 meV more in the first or 8 meV in the second, and that gain is counted. One that runs out of steps may have up to 50 meV left. The size correction (after Kumagai and Oba) uses a static permittivity of 9.2 to 9.3 by axis.", "VASP then ran DD-RSH-CAM on four of the defect's structures and on the perfect cell, with the atoms held. Those are the states that were stable in r²SCAN or might become so, and the hybrid hasn't tested any other charge. The valence-band top is the perfect cell's highest level, moved by r²SCAN's step from its k-point to the true top, and the gap of 3.1 eV is DD-RSH-CAM's by our DFT code. DD-RSH-CAM's share of exact exchange falls from 100% at short range to 16% at long range, which is the inverse of the crystal's electronic permittivity, and is half way between at 0.4 Å.", "Only the nearest neighbours are listed, so longer bonds may be left out.", "The remaining notes are on the crystal's structure and ground state.", "The gap in r²SCAN is typically 20 to 30% too narrow, by our tests."], "structure": {"cell": {"a": 3.957, "c": 38.791}, "sites": [["Zn", "3a", 0, 0, 0], ["Zn", "3a", 0, 0, 0.2482], ["Zn", "3a", 0, 0, 0.4966], ["Zn", "3a", 0, 0, 0.7448], ["Se", "3a", 0, 0, 0.3114], ["Se", "3a", 0, 0, 0.5598], ["Se", "3a", 0, 0, 0.8081], ["S", "3a", 0, 0, 0.0602]], "relaxed_in": "r²SCAN", "starting_structure": "a calculated one from the Alexandria database"}, "values": {"host_band_gap_eV": 3.1, "stable_charges": [1, -1], "transition_levels": [{"charges": "+1/-1", "above_valence_band_eV": 2.43, "below_conduction_band_eV": 0.67}]}, "ground_state": {"method": "r²SCAN", "program": "our DFT code", "energy_above_hull_meV_per_atom": 9, "magnetic_order": "none"}, "notes_on_the_results": {"notes": ["As the Fermi level rises through the gap, the defect's charge goes from +1 to −1. (+1/−1) lies 2.43 eV above the valence-band top and 0.67 eV below the conduction-band bottom. It takes more than one electron at once (negative U), and there the charge 0 lies 0.30 eV higher.", "Counting from the valence-band top, the study from r²SCAN's energies, in HSE06's gap of 2.5 eV, has (+1/−1) at 1.86 eV. That puts (+1/−1) 0.61 eV below HSE06's conduction-band bottom.", "At a charge of +1, it has 3 Zn at 2.17 to 2.27 Å, where S had 4 Zn at 2.33 to 2.39 Å (of which 1 Zn is now 3.63 Å away), and lies 0.6 Å off the site. At a charge of −1, it has 2 Zn at 2.03 Å, where S had 4 Zn at 2.33 to 2.39 Å (of which 2 Zn are now 2.54 to 3.20 Å away), and lies 1.1 Å off the site, and one Zn atom has moved 0.9 Å towards the defect's site."]}, "run_times": {"this_property": ["Our DFT code, r²SCAN DFPT permittivity and Born charges with their ground state (8 atoms, 100 k-points, further k-points of its own for the field's response): 20 s on 16 vCPUs (AMD EPYC).", "Our DFT code, RPA@r²SCAN dielectric matrix at one q-point with its ground state (8 atoms, 4 k-points, 732 empty bands, 150 eV screening cutoff): 11 s on 16 vCPUs (AMD EPYC).", "Our DFT code, DD-RSH-CAM single point (8 atoms, 64 k-points): 44 s on 16 vCPUs (AMD EPYC).", "Our DFT code, r²SCAN single point (8 atoms, 64 k-points): 6 s on 4 vCPUs (Intel Xeon Platinum 8488C).", "Our DFT code, HSE06 single point (8 atoms, 64 k-points): 29 s on 16 vCPUs (AMD EPYC).", "Our DFT code, r²SCAN single point with band energies (8 atoms, 121 k-points, bands at 4 k-points): 11 s on 4 vCPUs (Intel Xeon Platinum 8488C).", "Our DFT code, r²SCAN DFPT Γ-point phonons, permittivity and Born charges with their ground state (8 atoms, 100 k-points, further k-points of its own for the field's response): 3.2 min on 4 vCPUs (AMD EPYC 7R32).", "pydefect, finite-size charge corrections, 16 runs: 2 to 3 s each on 4 vCPUs (AMD EPYC), summing to 39 s.", "Its runs, timed or not, include those on the perfect crystal, and the semilocal search for the defect's structures."]}}